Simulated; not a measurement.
{"series": "Zr(CH2)(CH3)* → Zr(CH3)* + CH2*, on the clean faces of conductors", "what_changes": "the face", "about": "These values are gathered from the members' own records, and the series may have further members that aren't given here. A pair of members is compared in the methods that have both. The methods disagree on it if two put it in opposite orders, each by more than any stated margin, and it's otherwise too close to tell if one is within that margin. Signs are counted likewise. A percentage is null where the mean size is within the margin. Agreement between methods doesn't show that they're right.", "quantities": [{"quantity": "the reaction's energy, in eV", "methods_and_checks": ["Plane-wave PAW DFT. rev-vdW-DF2 made the structures and vibrations, from starts that learned potentials proposed, and r²SCAN+rVV10, optB88-vdW and RPBE are single points on those structures. optB88-vdW is close kin to rev-vdW-DF2, so their agreement shows little, and RPBE has no dispersion, so it binds large fragments too weakly. A star marks what is adsorbed. Each fragment is alone in its cell on a clean face, where a film that grows is crowded and rough. Energies are electronic, with no zero-point energy unless they say so. Against 9 binding energies of H, O and small molecules on Ru, Rh and Ir, derived from measurements, the mean absolute error was 0.33 eV (29% of the mean size) in rev-vdW-DF2, 0.49 (43%) in r²SCAN+rVV10, 0.33 (29%) in optB88-vdW and 0.29 (25%) in RPBE. In rev-vdW-DF2, all of them were too strong. RPBE's error is mostly that of NH₃ and two alkanes, which it binds too weakly or not at all. In rev-vdW-DF2, 7 differences between them of over 0.2 eV (0.61 on average) were 25% off, and 100% had the right sign. So rev-vdW-DF2 missed our pass mark (0.2 eV and 25%, with differences under 50% off and 85% right in sign). Trends between faces are barely tested. No measured case had a halogen, a precursor or a large ligand, or was on Mo or a compound. In all 26 whole reactions that were checked against tabulated enthalpies (of metal halides, carbonyls and RuO₄), all four methods put the way from the gaseous precursor to the film too far uphill, by a mean 1.6 to 1.9 eV a molecule (47% to 57% of the mean size). Their spread doesn't show this error, and how it's shared among the steps is unknown."], "members": [{"member": "D0₂₃-ZrAl₃(110)", "rev-vdW-DF2": 0.21, "r²SCAN+rVV10": 0.26, "optB88-vdW": 0.13, "RPBE": -0.11}, {"member": "ZrSi₂(021)", "rev-vdW-DF2": 0.32, "r²SCAN+rVV10": 0.35, "optB88-vdW": 0.26, "RPBE": 0.2}], "agreement": {"margin": 0.05, "all methods but RPBE": {"on_each_member's_sign": {"agree": 2, "disagree": 0}, "on_each_pair's_order": {"agree": 1, "disagree": 0}}, "all methods": {"on_each_member's_sign": {"agree": 1, "disagree": 1}, "on_each_pair's_order": {"agree": 1, "disagree": 0}}, "r²SCAN+rVV10 against rev-vdW-DF2": {"on_each_member's_sign": {"agree": 2, "disagree": 0}, "on_each_pair's_order": {"agree": 1, "disagree": 0}, "mean_difference": 0.04, "mean_absolute_difference_as_percent_of_the_mean_size": 15.1, "mean_absolute_difference_in_changes_between_members_as_percent_of_their_mean_size": 18.2}, "optB88-vdW against rev-vdW-DF2": {"on_each_member's_sign": {"agree": 2, "disagree": 0}, "on_each_pair's_order": {"agree": 1, "disagree": 0}, "mean_difference": -0.07, "mean_absolute_difference_as_percent_of_the_mean_size": 26.4, "mean_absolute_difference_in_changes_between_members_as_percent_of_their_mean_size": 18.2}, "RPBE against rev-vdW-DF2": {"on_each_member's_sign": {"agree": 1, "disagree": 1}, "on_each_pair's_order": {"agree": 1, "disagree": 0}, "mean_difference": -0.22, "mean_absolute_difference_as_percent_of_the_mean_size": 83.0, "mean_absolute_difference_in_changes_between_members_as_percent_of_their_mean_size": 181.8}}}, {"quantity": "the barrier, as the rise from the reactants to the highest of them, the top and the products, in eV", "methods_and_checks": ["Plane-wave PAW DFT. rev-vdW-DF2 made the structures and vibrations, from starts that learned potentials proposed, and r²SCAN+rVV10, optB88-vdW and RPBE are single points on those structures. optB88-vdW is close kin to rev-vdW-DF2, so their agreement shows little, and RPBE has no dispersion, so it binds large fragments too weakly. A star marks what is adsorbed. Each fragment is alone in its cell on a clean face, where a film that grows is crowded and rough. Energies are electronic, with no zero-point energy unless they say so. Against 15 barriers of small molecules on Ru, Rh, Ir and NiAl, derived from measurements (three are those of functionals that match molecular beams, one of them RPBE), the mean absolute error was 0.41 eV (46% of the mean size) in rev-vdW-DF2, 0.50 (55%) in r²SCAN+rVV10, 0.35 (39%) in optB88-vdW and 0.16 (18%) in RPBE. On average rev-vdW-DF2 put the 7 from the gas 0.56 eV (77%) too low, the 5 splittings on the surface 0.29 eV (31%) too low and the 3 recombinations 0.28 eV (22%) too high. In rev-vdW-DF2, 29 differences between them of over 0.2 eV (0.87 on average) were 58% off, and 86% had the right sign. So rev-vdW-DF2 missed our pass mark (0.2 eV and 25%, with differences under 50% off and 85% right in sign). RPBE met it. Trends between faces are barely tested. No measured case had a halogen, a precursor or a large ligand, or was on Mo or a silicide. In all 26 whole reactions that were checked against tabulated enthalpies (of metal halides, carbonyls and RuO₄), all four methods put the way from the gaseous precursor to the film too far uphill, by a mean 1.6 to 1.9 eV a molecule (47% to 57% of the mean size). Their spread doesn't show this error, and how it's shared among the steps is unknown."], "members": [{"member": "D0₂₃-ZrAl₃(110)", "note": "On a rigid slab the saddle has no imaginary mode, so its lowest one is left out of the rates.", "rev-vdW-DF2": 0.89, "r²SCAN+rVV10": 1.04, "optB88-vdW": 0.86, "RPBE": 0.88}, {"member": "ZrSi₂(021)", "rev-vdW-DF2": 1.14, "r²SCAN+rVV10": 1.26, "optB88-vdW": 1.12, "RPBE": 1.0}], "agreement": {"margin": 0.05, "all methods but RPBE": {"on_each_member's_sign": {"agree": 2, "disagree": 0}, "on_each_pair's_order": {"agree": 1, "disagree": 0}}, "all methods": {"on_each_member's_sign": {"agree": 2, "disagree": 0}, "on_each_pair's_order": {"agree": 1, "disagree": 0}}, "r²SCAN+rVV10 against rev-vdW-DF2": {"on_each_member's_sign": {"agree": 2, "disagree": 0}, "on_each_pair's_order": {"agree": 1, "disagree": 0}, "mean_difference": 0.135, "mean_absolute_difference_as_percent_of_the_mean_size": 13.3, "mean_absolute_difference_in_changes_between_members_as_percent_of_their_mean_size": 12.0}, "optB88-vdW against rev-vdW-DF2": {"on_each_member's_sign": {"agree": 2, "disagree": 0}, "on_each_pair's_order": {"agree": 1, "disagree": 0}, "mean_difference": -0.025, "mean_absolute_difference_as_percent_of_the_mean_size": 2.5, "mean_absolute_difference_in_changes_between_members_as_percent_of_their_mean_size": 4.0}, "RPBE against rev-vdW-DF2": {"on_each_member's_sign": {"agree": 2, "disagree": 0}, "on_each_pair's_order": {"agree": 1, "disagree": 0}, "mean_difference": -0.075, "mean_absolute_difference_as_percent_of_the_mean_size": 7.4, "mean_absolute_difference_in_changes_between_members_as_percent_of_their_mean_size": 52.0}}}]}